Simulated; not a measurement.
{"film": "densified amorphous SiO₂", "guest": "Sc", "charge": "+1", "method": "Plane-wave PAW DFT in our DFT code, at Γ, in fixed periodic cells with one added atom of the guest. Many starts were proposed by a learned potential, and r²SCAN found every structure here, with a cutoff of 330 eV, coarse grids and a held total spin. Energies are single points at those structures, with a free spin and the program's search for lower electronic states, in r²SCAN, r²SCAN+rVV10 and PBEsol at 570 eV, and in HSE06 and DD-PBE0 at 510 eV. (The cutoffs are smooth, and the program's warnings quote their upper ends, 10% higher.) Another method may prefer another site, spin or path than r²SCAN's. DD-PBE0 is PBE0 with 1/ε∞ of exact exchange, here 0.43. A full shell with a wide gap was tested for a magnetic state only in r²SCAN. There is no spin–orbit coupling, and no thermal or zero-point term. A cell's highest filled and lowest empty Kohn–Sham levels are given where they lie at the guest, shifted for its images, which can put them outside the gap.", "cells": "The film is modelled by 5 periodic cells, with no surface, which were chosen from 12 for a low energy and a wide gap. Each was built from chosen groups, with no dangling bond, by Wooten, Winer and Weaire's bond switching on our own rough springs, at a chosen 2.7 g/cm³, so its chemistry is assumed, and a deposited film has more defects. The learned potential PET-MAD-S 1.6 then relaxed each, with or without a brief anneal, and kept whichever of 40 or more local disturbances lowered it, and r²SCAN+rVV10 relaxed it to zero stress. This record uses 2 of them.", "check_against_measurements": "This film and charge haven't been checked. In the method's main check, which it missed, singly charged ions' barriers in SiO₂ and As₂Se₃ were about a quarter too low. Six looser comparisons were from 56% too low to 31% too high, and four disputed or doubtful measurements were missed by factors of 2 to 9.", "known_errors": "Cells' barriers scatter by a median 21% of their mean. A missed chain leaves a barrier too high, and a missed site too low. Searched twice as hard from another seed, 11 barriers under 2.8 eV moved by a mean of 7% (37% at worst). Higher ones are usually too high: 11 moved by a mean of 12% (39% at worst), mostly downwards. The RPA, at r²SCAN's structures, differed from 113 full shells' barriers by a mean of 4%, and VASP's r²SCAN from 14 barriers by 1%. In cells four times as large, 9 barriers at charge +1 moved by a mean of 1.4%, and 3 other saddles weren't found again. Real films have rarer and deeper traps, and other defects, than a few small cells do.", "film_alone": {"atoms_in_a_cell": {"Si": 40, "O": 80}, "density_g_per_cm3": 2.57, "r²SCAN_permittivity_at_Γ_as_a_median_of_three_cells": {"static": 4.32, "optical": 2.33}, "gap_at_Γ_eV": {"r²SCAN": 6.37, "r²SCAN+rVV10": 6.26, "PBEsol": 5.62, "HSE06": 7.54, "DD-PBE0": 10.23}}, "definitions": "A cell's barrier is the highest top on the lowest chain of hops found that takes the guest from its lowest site to a site at least 10 Å away, and counts from the lowest site. The search, in r²SCAN, pulled the guest from the low sites in many directions, ran elastic bands between some of them, converged the saddles that mattered, and relaxed to both sides of each. The other methods were run only at the first site and r²SCAN's one or two highest tops, so they can miss their own highest. It's that atom's own barrier, with no field and no other defect. The charge is the whole cell's, and the barrier has no correction for its images. The film's strain energy is that of its atoms as they stand, with the guest taken away, over the untouched film. Its lasting change compares the last site with the first, each emptied and relaxed. Two of the film's atoms count as bonded up to 0.33 Å over their covalent radii's sum, unless both are Si, Ge, B or P and they share two or more N, O or C neighbours. A bond is listed as broken or made only if their distance also changes by over 0.5 Å, and a metal's contacts with metals, Si or Ge aren't listed.", "this_charge's_mean_energy_over_the_stablest_at_mid-gap_eV": {"r²SCAN": 0.0, "HSE06": 0.0}, "mean_barrier_eV": {"r²SCAN": 3.39, "r²SCAN+rVV10": 3.37, "PBEsol": 3.17, "HSE06": 3.39, "DD-PBE0": 3.5}, "methods_spread_percent_of_r²SCAN's": 10, "methods_agree_on_the_cells'_order": true, "rates": {"about": "log₁₀ of the rate a second of such a move, from each method's mean barrier, with an assumed prefactor of 10¹³ a second, no field, and the film and the charge unchanged. An error of 0.2 eV is 1.5 powers of ten at 400 °C.", "100 °C": {"r²SCAN": -32.8, "r²SCAN+rVV10": -32.5, "PBEsol": -29.8, "HSE06": -32.8, "DD-PBE0": -34.3, "r²SCAN's_slowest_and_fastest_cells": [-35.3, -30.4]}, "400 °C": {"r²SCAN": -12.4, "r²SCAN+rVV10": -12.2, "PBEsol": -10.7, "HSE06": -12.4, "DD-PBE0": -13.2, "r²SCAN's_slowest_and_fastest_cells": [-13.7, -11.0]}}, "by_cell": {"cell 1": {"search": "10 paths that a learned potential proposed, 452 pulls (64 of them drawing together atoms of the film that had lost a bond) and 13 bands met 195 sites and 43 converged saddles, in 15,290 force calls, of which the last 7,292 gained little or nothing.", "barrier_eV": {"r²SCAN": 3.57, "r²SCAN+rVV10": 3.54, "PBEsol": 3.3, "HSE06": 3.63, "DD-PBE0": 3.83}, "r²SCAN": {"lowest_site": {"film's_bonds_changed": {"broken": {"Si–O": 2}, "made": {"Si–Si": 1}}, "neighbours_Å": "O 1.87, O 1.88, O 2.25, O 2.34, O 2.60, O 2.70", "cell's_moment_μB": 0, "lowest_empty_level": {"over_the_film's_valence_edge_eV": 4.81, "share_on_the_guest": 0.74}, "film's_strain_energy_eV": 9.13, "atoms_within_3.6_Å_of_the_guest_xyz": "O 1.65 0.24 0.85; O 0.30 1.39 -1.24; O -1.20 1.36 1.33; O 0.61 -2.07 -0.91; O -0.25 -2.16 1.43; O -2.24 -1.51 0.06; O 2.20 -0.32 -1.96; Si 1.55 1.18 -2.26; Si -1.87 -2.00 1.57; O -0.66 -0.52 -3.10; Si 0.56 -3.15 0.38; Si 1.76 -1.86 -2.09; Si -1.61 0.71 2.82; Si 3.15 0.00 1.33; Si -1.40 3.00 0.92; O -2.23 -0.75 2.53"}, "highest_top": {"distance_from_the_lowest_site_Å": 9.3, "film's_bonds_changed_since_then": {"broken": {"Si–O": 1, "Si–Si": 1}, "made": {"Si–O": 2}}, "neighbours_Å": "O 1.78, O 2.22, O 2.24, O 2.26, O 2.34", "guest's_Bader_charge_e": 2.05, "cell's_moment_μB": 0, "lowest_empty_level": {"over_the_film's_valence_edge_eV": 3.66, "share_on_the_guest": 0.8}, "film's_strain_energy_eV": 9.42, "atoms_within_3.6_Å_of_the_guest_xyz": "O 1.70 -0.12 0.50; O -0.21 -1.96 1.01; O -0.10 2.20 0.43; O -1.96 0.94 -0.61; O -0.30 -1.75 -1.53; Si -1.12 -2.48 -0.27; O -2.48 -1.63 -0.12; Si -1.47 2.54 -0.50; O 2.32 1.84 -0.66; Si -3.06 -0.12 0.09; Si 1.58 2.65 0.50; Si 3.13 0.23 -0.34; O -2.82 0.12 1.67; Si 1.03 -2.45 2.10; O -0.60 0.60 3.43"}, "hops": [{"top_eV": 1.8, "neighbours_at_the_top_Å": "O 1.87, O 2.08, O 2.21, O 2.26, O 2.59, O 2.76", "next_site_eV": 1.1, "neighbours_there_Å": "O 1.84, O 2.07, O 2.18, O 2.35, O 2.44, O 2.65", "guest_moves_Å": 1.6, "film's_largest_move_Å": 1.8, "lesser_sites_passed": 1}, {"top_eV": 3.31, "neighbours_at_the_top_Å": "O 2.16, O 2.24, O 2.28, O 2.31, O 2.35", "next_site_eV": 2.01, "neighbours_there_Å": "O 1.87, O 2.17, O 2.35, O 2.55", "guest_moves_Å": 4.0, "film's_largest_move_Å": 1.3, "lesser_sites_passed": 1}, {"top_eV": 2.62, "neighbours_at_the_top_Å": "O 2.26, O 2.35, O 2.40, O 2.43, O 2.87, O 2.93", "next_site_eV": 2.44, "neighbours_there_Å": "O 1.84, O 2.22, O 2.35, O 2.40, Si 2.61", "guest_moves_Å": 2.5, "film's_largest_move_Å": 1.3, "lesser_sites_passed": 1}, {"top_eV": 3.48, "top_is": "a site with next to no barrier beside it", "neighbours_at_the_top_Å": "O 2.19, O 2.31, O 2.40, O 2.42, Si 2.70, O 2.93", "next_site_eV": 2.45, "neighbours_there_Å": "O 1.87, O 2.20, O 2.22, Si 2.53, O 2.60, O 2.72", "guest_moves_Å": 1.1, "film's_largest_move_Å": 1.4, "lesser_sites_passed": 1}, {"top_eV": 3.15, "neighbours_at_the_top_Å": "O 1.83, O 2.27, O 2.27, O 2.31, O 2.38, O 2.45, Si 3.39", "next_site_eV": 2.28, "neighbours_there_Å": "O 1.80, O 2.22, O 2.22, O 2.26, O 2.44, O 2.47, O 2.67", "guest_moves_Å": 2.8, "film's_largest_move_Å": 1.3, "lesser_sites_passed": 1}, {"top_eV": 3.57, "neighbours_at_the_top_Å": "O 1.78, O 2.22, O 2.24, O 2.26, O 2.34", "next_site_eV": 1.09, "neighbours_there_Å": "O 1.91, O 1.92, O 2.40, O 2.44, O 2.48, O 2.56, O 2.57", "guest_moves_Å": 3.2, "film's_largest_move_Å": 1.0}], "film's_bonds_changed_at_the_end": {"broken": {"Si–O": 2, "Si–Si": 1}, "made": {"Si–Si": 1, "Si–O": 2}}, "lasting_change_in_the_film_eV": 0.0}}, "cell 2": {"search": "22 paths that a learned potential proposed, 1822 pulls (243 of them drawing together atoms of the film that had lost a bond) and 69 bands met 366 sites and 116 converged saddles, in 51,394 force calls, of which the last 5,203 gained little or nothing. It had gone on from a lower site that was found after it first ended.", "barrier_eV": {"r²SCAN": 3.21, "r²SCAN+rVV10": 3.2, "PBEsol": 3.04, "HSE06": 3.16, "DD-PBE0": 3.17}, "r²SCAN": {"lowest_site": {"film's_bonds_changed": {"broken": {"Si–O": 3}, "made": {"Si–Si": 1, "Si–O": 1}}, "neighbours_Å": "O 1.86, O 1.89, O 2.24, O 2.41, O 2.58", "cell's_moment_μB": 0, "lowest_empty_level": {"over_the_film's_valence_edge_eV": 4.65, "share_on_the_guest": 0.79}, "film's_strain_energy_eV": 9.32, "atoms_within_3.6_Å_of_the_guest_xyz": "O 1.29 -0.77 1.10; O 0.87 1.68 -0.11; O 1.32 -0.65 -1.69; O -1.32 0.71 1.89; O -0.95 -1.44 -1.92; Si 2.44 2.00 0.10; Si 0.34 -1.17 -2.91; O -3.06 0.19 -0.87; O -2.82 -1.27 1.26; Si -1.02 2.39 2.12; O 3.27 0.72 -0.53; Si -2.14 -0.58 2.57; Si 2.97 -0.40 -1.64; Si 2.44 -1.71 1.72; O -1.33 3.11 0.68"}, "highest_top": {"distance_from_the_lowest_site_Å": 10.1, "film's_bonds_changed_since_then": {"broken": {"Si–Si": 1, "Si–O": 1}, "made": {"Si–O": 3}}, "neighbours_Å": "O 2.21, O 2.25, O 2.35, Si 2.40, O 2.42, O 2.45, O 2.49, O 2.62", "guest's_Bader_charge_e": 1.65, "cell's_moment_μB": 0, "highest_filled_level": {"over_the_film's_valence_edge_eV": 3.47, "share_on_the_guest": 0.39}, "lowest_empty_level": {"over_the_film's_valence_edge_eV": 5.2, "share_on_the_guest": 0.8}, "film's_strain_energy_eV": 3.79, "atoms_within_3.6_Å_of_the_guest_xyz": "O 0.20 2.12 -0.56; O 1.20 -1.86 -0.43; O -1.08 -0.43 -2.04; Si 1.47 1.25 -1.43; O 2.39 0.35 0.16; O -2.14 0.49 1.09; O -1.36 -1.88 0.92; O -0.22 -0.23 2.60; Si -1.68 -0.74 2.05; Si 2.72 -1.19 -0.12; O 1.19 0.76 -3.00; Si -0.16 -0.02 -3.40; Si -1.82 -3.06 -0.14; Si -2.66 -0.98 -2.17"}, "hops": [{"top_eV": 2.25, "neighbours_at_the_top_Å": "O 1.86, O 1.92, O 2.20, O 2.30, O 2.55", "next_site_eV": 1.69, "neighbours_there_Å": "O 1.84, O 2.16, O 2.17, O 2.20, O 2.43", "guest_moves_Å": 0.3, "film's_largest_move_Å": 0.9}, {"top_eV": 2.53, "neighbours_at_the_top_Å": "O 1.89, O 1.90, O 2.22, O 2.51, O 2.68, O 2.93", "next_site_eV": 1.4, "neighbours_there_Å": "O 1.91, O 1.92, O 2.21, O 2.64, Si 2.65", "guest_moves_Å": 0.6, "film's_largest_move_Å": 1.2}, {"top_eV": 2.95, "neighbours_at_the_top_Å": "O 2.15, O 2.33, O 2.35, O 2.52, O 2.64, O 2.88, O 2.92", "next_site_eV": 1.21, "neighbours_there_Å": "O 1.86, O 2.22, O 2.26, O 2.40, O 2.45, Si 2.56", "guest_moves_Å": 4.2, "film's_largest_move_Å": 1.5, "lesser_sites_passed": 3}, {"top_eV": 2.06, "neighbours_at_the_top_Å": "O 1.79, O 2.15, Si 2.63", "next_site_eV": 1.01, "neighbours_there_Å": "O 1.81, O 2.29, O 2.45, O 2.57, Si 2.82", "guest_moves_Å": 2.2, "film's_largest_move_Å": 0.5}, {"top_eV": 3.06, "neighbours_at_the_top_Å": "O 2.16, O 2.52, O 2.60, O 2.73", "next_site_eV": 2.46, "neighbours_there_Å": "O 1.98, O 2.19, O 2.20, Si 2.51, O 2.58, O 2.63, O 2.65, O 2.66", "guest_moves_Å": 4.4, "film's_largest_move_Å": 1.1, "lesser_sites_passed": 2}, {"top_eV": 3.21, "neighbours_at_the_top_Å": "O 2.21, O 2.25, O 2.35, Si 2.40, O 2.42, O 2.45, O 2.49, O 2.62", "next_site_eV": 1.72, "neighbours_there_Å": "O 1.87, O 2.15, O 2.33, O 2.47, Si 2.56, O 2.60, O 2.81, O 2.95", "guest_moves_Å": 0.8, "film's_largest_move_Å": 1.4}], "film's_bonds_changed_at_the_end": {"broken": {"Si–O": 2, "Si–Si": 1}, "made": {"Si–O": 3}}, "lasting_change_in_the_film_eV": 0.0}}}, "run_times": ["further relaxations at one charge, in r²SCAN at the searches' cutoff, in our DFT code, 2 runs (121 atoms): 80 to 81 s each on one H100.", "a stretch of the search for hops, in r²SCAN at the searches' cutoff, in our DFT code, 8 runs (121 atoms): 312 to 1,702 s each on one H100.", "searches for saddles and their ends with a learned potential, and not DFT, 6 runs (121 atoms): 501 to 726 s each on one shared H100.", "saddles from proposed paths, in r²SCAN at the searches' cutoff, in our DFT code, 3 runs (121 atoms): 144 to 273 s each on one H100.", "single points in r²SCAN, with the search for lower states, in our DFT code, 6 runs (120 to 121 atoms): 433 to 1,026 s each on 8 vCPUs (AMD EPYC 9755).", "single points in r²SCAN, then r²SCAN+rVV10, then PBEsol, with the search for lower states, in our DFT code, 6 runs (121 atoms): 215 to 702 s each on 8 vCPUs (AMD EPYC 9755).", "single points in HSE06, then DD-PBE0, with the search for lower states, in our DFT code, 6 runs (121 atoms): 26 to 69 s each on one H100.", "relaxations of the film with the guest taken out, in r²SCAN at the searches' cutoff, in our DFT code, 3 runs (120 atoms): 270 to 629 s each on 4 vCPUs (AMD EPYC 9755).", "bands that could complete a lower chain, in r²SCAN at the searches' cutoff, in our DFT code, 3 runs (121 atoms): 43 to 65 s each on one H100."]}